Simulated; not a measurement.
{"formula": "Sr2CdGe2OS6", "space_group": "P-42_1m", "property": "relaxed structure and ground state", "method": {"name": "vdW-DF-cx", "program": "VASP 6.6.1", "in_general": "The crystal is relaxed with density functional theory in VASP, a plane-wave PAW code, using vdW-DF-cx, a nonlocal van der Waals functional, with spin. DFT starts from a learned potential's guess (PET-MAD or PET-OMat) where that lies near the starting structure, and from the starting structure too where the guess goes far. A few collinear magnetic orders are tried wherever a moment survives, and the relaxation keeps the starting symmetry unless such an order lowers it. All this is at 0 K, for perfectly ordered crystals, without zero-point energy, spin–orbit coupling or a Hubbard U. VASP gives the energies, forces and stresses, and our own optimiser moves the atoms and the cell, with the stress corrected for the finite cutoff."}, "structure": {"cell": {"a": 9.6, "c": 6.17}, "sites": [["Sr", "4e", 0.154, 0.654, 0.4876], ["Cd", "2a", 0, 0, 0], ["Ge", "4e", 0.3746, 0.8746, 0.0964], ["O", "2c", 0, 0.5, 0.7815], ["S", "4e", 0.3649, 0.8649, 0.7464], ["S", "8f", 0.0632, 0.1819, 0.728]], "relaxed_in": "vdW-DF-cx", "starting_structure": "a measured one from the Crystallography Open Database", "before_relaxation": {"space_group": "P-42_1m", "cell": {"a": 9.608, "c": 6.208}, "sites": [["Sr", "4e", 0.1563, 0.6563, 0.4885], ["Cd", "2a", 0, 0, 0], ["Ge", "4e", 0.3757, 0.8757, 0.0952], ["O", "2c", 0, 0.5, 0.7896], ["S", "4e", 0.3658, 0.8658, 0.75], ["S", "8f", 0.0624, 0.1842, 0.734]]}}, "values": {"volume_Å3_per_atom": 23.69, "density_g_per_cm3": 3.75, "formation_energy_eV_per_atom": -1.286, "band_gap_eV": 2.34, "least_direct_gap_eV": 2.42, "magnetic_order": "none"}, "measured": ["The calculation began from the structure of COD 7245028 (Tian et al., RSC Advances, 2022, doi:10.1039/D2RA02605H)."], "notes_on_the_results": {"notes": ["Relaxed Sr₂CdGe₂OS₆: space group P-42_1m, 24 atoms in the primitive cell, 23.69 Å³ per atom, 3.75 g/cm³", "Neighbours: Sr has 1 O at 2.77 Å and 7 S at 3.00 to 3.28 Å. Cd has 4 S at 2.50 Å [CdS₄ tetrahedron, angles 96 to 117°]. Ge has 1 O at 1.86 Å and 3 S (1 at 2.16 and 2 at 2.23 Å) [GeOS₃ tetrahedron, angles 100 to 117°]. O has 2 Ge at 1.86 Å (132° apart) and 2 Sr at 2.77 Å. S1 has 1 Ge at 2.16 Å and 3 Sr (2 at 3.13 and 1 at 3.28 Å). S2 has 1 Ge at 2.23 Å, 1 Cd at 2.50 Å (Ge–S–Cd 109°) and 2 Sr at 3.00 and 3.04 Å. The shortest Ge–Ge distance is 3.40 Å, Sr–Ge 3.72 Å and Cd–Ge 3.84 Å.", "Formation energy: −1.286 eV per atom, from fcc Sr (space group Fm-3m), hcp Cd (space group P6_3/mmc), Ge (space group Fd-3m), O₂ molecules and orthorhombic S₈ (space group Fddd).", "Magnetism: no moments survive from a start with parallel spins.", "Band gap (vdW-DF-cx): 2.34 eV, indirect, from Z to Γ. The least direct gap is 2.42 eV, at Γ."]}, "run_times": {"this_calculation": ["The learned potential PET-MAD, first guess at the structure, which DFT may not use (24 atoms): 12 s on 4 vCPUs (AMD EPYC).", "VASP, vdW-DF-cx single point, 2 runs (24 atoms): 2.1 min (8 k-points, spin-polarised, light settings) and 2.9 min (54 k-points) on 32 vCPUs.", "The learned potential PET-OMat, finite-difference Hessian to precondition DFT's relaxation (24 atoms): 11 s on 4 vCPUs (AMD EPYC).", "VASP, vdW-DF-cx relaxation (24 atoms, 8 k-points, 4 steps): 3.1 min on 32 vCPUs (AMD EPYC).", "VASP, vdW-DF-cx single point with band energies (24 atoms, 16 k-points, bands at 60 k-points): 5.9 min on 32 vCPUs (AMD EPYC).", "Together these used 7.5 vCPU-hours."]}}